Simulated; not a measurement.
{"formula": "V2CuGa", "space_group": "Pmmm", "property": "orbital make-up of the electronic states", "method": {"name": "r²SCAN, with Löwdin's projections of the states", "program": "our DFT code", "known_error": "In our tests on 61 crystals, our DFT code and VASP agreed within 0.05 eV on a centre and 1 point on a share nine times in ten, but another choice of orbitals often changes a share by 10 to 60% of itself, and typically moves a centre by 0.1 eV, or by 0.3 for an early metal's d and 0.7 for a metal's p."}, "notes": ["Our DFT code projects the states on free atoms' orbitals, made orthogonal by Löwdin's method, and our own script averages over energy, so counts and shares are approximate.", "A shell's centre is the mean energy of the middle 80% of its filled states, over all its element's atoms, and its marks are the means around their 10% and 90% points. Its count includes its share of the bonds, so a formally empty shell has one too.", "Energies are from the Fermi level, and states are counted down to −12 eV, or −17 for V 3d, Ga 4s and Ga 4p. A shell may have gaps between its marks, so its centre is a mean and needn't be a level. Weight in a distant band can pull a mark far out, and the centre too.", "Densities of states are of both spins, and are converged to about 5%, except beside narrow peaks and in dips. Those at the Fermi level are averaged over about 0.1 eV, so beside a steep edge they take in its tail.", "The rest of the states lies in shells that aren't named, such as most elements' outer s, or in no orbital, as between the atoms. Most metals' empty p shells aren't projected on, so their neighbours' counts and shares take in part of that weight.", "The remaining notes are on the crystal's structure and ground state.", "r²SCAN can give a metal moments that are too large, or that the real one lacks, and can choose the wrong order."], "values": {"filled_shells": {"V 3d": {"electrons_per_atom": 4.0, "centre_eV": -1.56, "lower_mark_eV": -3.9, "upper_mark_eV": -0.4}, "Cu 3d": {"electrons_per_atom": 9.6, "centre_eV": -3.21, "lower_mark_eV": -4.0, "upper_mark_eV": -1.9}, "Ga 4s": {"electrons_per_atom": 1.1, "centre_eV": -7.22, "lower_mark_eV": -9.6, "upper_mark_eV": -2.7}, "Ga 4p": {"electrons_per_atom": 2.6, "centre_eV": -3.51, "lower_mark_eV": -7.2, "upper_mark_eV": -0.9}}, "states_at_the_fermi_level_per_eV_per_atom": 0.46, "mean_states_per_eV_per_atom_in_ranges_from_the_fermi_level": {"−1.5 to 0 eV": 1.03, "−0.3 to 0 eV": 0.55, "0 to 0.3 eV": 0.43, "0 to 1.5 eV": 0.46}, "shares_at_the_fermi_level_percent": {"V 3d": 74, "Ga 4p": 8, "Cu 3d": 7, "Ga 4s": 1, "the rest": 9}, "states_at_the_fermi_level_per_eV_per_atom_of_its_element": {"V 3d": 0.69, "Cu 3d": 0.14, "Ga 4s": 0.02, "Ga 4p": 0.15}}, "structure": {"cell": {"a": 2.612, "b": 4.029, "c": 5.084}, "sites": [["V", "2q", 0, 0, 0.2469], ["Cu", "1f", 0.5, 0.5, 0], ["Ga", "1h", 0.5, 0.5, 0.5]], "relaxed_in": "r²SCAN", "starting_structure": "a calculated one from the Alexandria database"}, "ground_state": {"method": "r²SCAN", "program": "our DFT code", "energy_above_hull_meV_per_atom": 37, "magnetic_order": "antiferromagnetic"}, "notes_on_the_results": {"notes": ["Within 1.5 eV of the Fermi level the density of states, per eV and atom and averaged over about 0.1 eV, is highest (1.44) at −1.10 eV. It stays above half of that from −2.08 to −0.28 eV, which reaches beyond those 1.5 eV. Within 1.5 eV of the Fermi level it is lowest (0.28) at +0.95 eV."]}, "run_times": {"this_property": ["Our DFT code, r²SCAN single point with density of states (8 atoms, 448 k-points, 2,925-point k-mesh for the density of states, spin-polarised): 22 s on 16 vCPUs (Intel Xeon)."]}}